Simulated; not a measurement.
{"formula": "Ca3N2", "space_group": "R-3c", "property": "point defect", "of": {"defect": "Tb on Ca's site"}, "method": {"name": "r²SCAN supercell at one k-point, searched from several starting structures in PBEsol, corrected for its size, and set against HSE06's band edges, with the 4f electrons of Tb held in the core, as many as Tb³⁺ has", "program": "VASP 6.6.1, with our DFT code for the band edges and the permittivity, and pydefect 0.10.1 for the correction", "known_error": "This sort of defect wasn't checked systematically, but donors' levels deeper than 0.1 eV were 0.4 eV from measured ones on average, and anion vacancies' 0.6 eV; any level at which the 4f shell of Tb gains or loses an electron is missing, and so is any charge that needs one; formation energies were 0.5 eV off for Schottky and Frenkel pairs, nearly all in halides, and a like calculation of neutral oxygen vacancies was 0.8 eV off."}, "notes": ["Charges from +1 to −1 were calculated, in a supercell of 60 atoms whose images lie 10.9 Å apart. There, at one mean-value k-point, away from Γ, VASP relaxed ten defect structures with PBEsol, and then, with r²SCAN, the best at each charge that the defect held. A relaxation stops, often at its first step in the second functional, once it is predicted to gain under 4 meV more in the first or 8 meV in the second, and that gain is counted. One that runs out of steps may have up to 50 meV left. The size correction (after Kumagai and Oba) uses a static permittivity of 13 to 20 by axis.", "Only the nearest neighbours are listed, so longer bonds may be left out.", "The remaining notes are on the crystal's structure and ground state.", "A real form can lie above another if it is made at high pressure or temperature. DFT can also misrank two forms, as r²SCAN puts rutile above anatase, and hcp Co above bcc.", "The gap in r²SCAN is typically 20 to 30% too narrow, by our tests."], "caution": "Some of these results are doubtful; see the notes after them.", "structure": {"cell": {"a": 6.162, "c": 16.507}, "sites": [["Ca", "18e", 0.2991, 0, 0.25], ["N", "12c", 0, 0, 0.1461]], "relaxed_in": "r²SCAN", "starting_structure": "a calculated one from the Materials Project"}, "values": {"host_band_gap_eV": 1.72, "stable_charges": [1, 0], "further_charges_may_be_stable": true, "transition_levels": [{"charges": "+1/0", "above_valence_band_eV": 1.7, "below_conduction_band_eV": 0.02, "kind": "shallow donor"}], "formation_energy_with_fermi_level_at_valence_band_top_eV": {"+1": -0.93, "0": 0.76}, "formation_energy_with_fermi_level_in_mid_gap_eV": -0.08, "growth_for_these_energies": {"favours_the_defect": "most", "chemical_potentials_from_elements_at_0_K_eV": {"Tb": -2.6, "Ca": -0.7}, "in_equilibrium_with": ["solid Ca₂N from the Materials Project", "solid TbN from the Materials Project"]}}, "ground_state": {"method": "r²SCAN", "program": "our DFT code", "energy_above_hull_meV_per_atom": 17, "magnetic_order": "none"}, "notes_on_the_results": {"notes": ["Aligned by the mean electrostatic potential, HSE06's valence-band top lies 0.50 eV below r²SCAN's, and its conduction-band bottom 0.01 eV above r²SCAN's, whose gap is 1.21 eV with the supercell's settings. Unless it is said below, a deep level stays put while those edges move, so its depth changes by that edge's shift.", "The level (+1/0) is shallow: no deeper state of its electron was found by a search that began in PBEsol, and a hydrogen-like model with a calculated band mass of 0.3 free-electron masses binds it by roughly 0.018 eV.", "At a charge of +1, it has 4 N at 2.30 to 2.36 Å, where Ca had 4 N at 2.40 to 2.52 Å.", "The 4f electrons of Tb are held in the core, so any band edge, level or trapping that they would bring is left out. At a charge of −1 the extra electrons spread widely from each of the search's usual starting structures that settled in PBEsol, whose conduction band lies too low. So four distorted starting structures were relaxed again at a k-point where that band lies 0.52 eV higher. None gave a settled structure with those electrons localised in the gap. A DX centre isn't ruled out.", "N₂ is taken as no richer than at 1000 K and 1 bar, and all else is at 0 K. With the Fermi level less than 0.93 eV above the valence-band top its energy is below zero, so it would form until it had pushed the Fermi level back.", "The remaining notes are on the crystal's structure and ground state.", "The crystal lies 17 meV per atom above another structure of this formula, one from the Materials Project in space group Ia-3."]}, "run_times": {"this_property": ["Our DFT code, r²SCAN single point (10 atoms, 4×4×4 k-mesh): 5 s on 4 vCPUs (Intel Xeon 6975P-C).", "Our DFT code, HSE06 single point with band energies (10 atoms, 108 k-points, bands at 1 k-point): 48 s on 16 vCPUs (Intel Xeon).", "Our DFT code, r²SCAN single point with band energies (10 atoms, 100 k-points, bands at 4 k-points): 6 s on 4 vCPUs (Intel Xeon).", "Our DFT code, r²SCAN DFPT Γ-point phonons, permittivity and Born charges with their ground state (10 atoms, 5×5×5 k-mesh, further k-points of its own for the field's response): 27 s on 16 vCPUs (AMD EPYC).", "pydefect, finite-size charge corrections, 9 runs: 2 to 4 s each on 4 vCPUs, summing to 22 s.", "Its runs, timed or not, include those on the perfect crystal, and any on an element, but not those behind its hull of competing phases."]}}